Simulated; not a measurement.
{"formula": "Y3IrO7", "space_group": "Cmcm", "property": "Mössbauer parameters", "of": {"nucleus": "193Ir"}, "method": {"name": "r²SCAN", "program": "dft", "known_error": "These runs use the DFT code's usual PAW data, as the ground state did."}, "notes": ["The hyperfine field rests on the calculated magnetic order, leaves out its orbital and dipolar parts, which can be as large, and isn't given as a value. It has hardly been tested at this nucleus, and may be several times off.", "Spin–orbit coupling is left out, which can move the gradients at and beside Ir. In our tests it moved some heavy elements' by next to nothing, and Bi's in Bi₂Se₃ by over half.", "The gradients are those of the magnetic state, whose order, uneven filling of the orbitals or slight distortion can give a site a gradient or an asymmetry that the structure's symmetry forbids.", "The gradient at Ir depends on how its open d shell is filled, which spin–orbit coupling, left out here, can change. In our tests on four salts of Fe with nearly degenerate d orbitals, the splittings were mostly 1.6 to 3 times too large.", "Where the asymmetry is near 1, the signs and Vzz's axis say little.", "The remaining notes are on the crystal's structure and ground state.", "The magnetic orders were compared without spin–orbit coupling, which is strong on Ir, and can change which is lowest.", "r²SCAN can choose the wrong magnetic order, or give one to a crystal that really has none."], "caution": "The crystal's structure or ground state is in some doubt; see the notes after the results.", "values": {"sites": {"Ir": {"isomer_shift_mm_per_s": 0.03, "quadrupole_splitting_mm_per_s": 3.71, "Vzz_1e21_V_per_m2": 21.6, "asymmetry": 0.85, "Vzz_axis": "at 36° to its shortest bond (to O)", "contact_hyperfine_field_T": null}}}, "structure": {"cell": {"a": 7.414, "b": 10.44, "c": 7.356}, "sites": [["Y", "4a", 0, 0, 0], ["Y", "8g", 0.2339, 0.2663, 0.25], ["Ir", "4b", 0, 0.5, 0], ["O", "4c", 0, 0.1365, 0.25], ["O", "4c", 0, 0.4286, 0.25], ["O", "4c", 0, 0.8685, 0.25], ["O", "16h", 0.1974, 0.3771, 0.5275]], "relaxed_in": "r²SCAN", "starting_structure": "a calculated one from the Alexandria database"}, "ground_state": {"method": "r²SCAN", "program": "dft", "energy_above_hull_meV_per_atom": 0, "magnetic_order": "antiferromagnetic"}, "notes_on_the_results": {"notes": ["The parameters are for atoms at rest. Velocities are for the γ ray of 73 keV. The splitting has the sign of eQVzz, for the ground level's tabulated quadrupole moment Q of +751 mb (Stone, IAEA, INDC(NDS)-0833, 2021).", "At Ir the calculation gives a contact hyperfine field of size 64.7 T.", "By Löwdin's projections in the DFT code, Ir's d orbitals hold 6.71 electrons, and dxy + dx²−y² − (dxz + dyz)/2 − dz² is +0.51, with z along the axis of Vzz. These counts move charge from anions to cations, so they compare only between sites with like neighbours, and to about 0.03 electron. A positive imbalance makes Vzz more positive, but uneven p orbitals, which aren't counted, often outweigh it.", "The isomer shift is against Ir metal, from the density at the nucleus by a straight line that is fitted to the measured shifts of 7 sites. So few sites make the known error itself unsure, and five of them are complex ions, which we calculated in salts of our own choice.", "The remaining notes are on the crystal's structure and ground state.", "The crystal's relaxation began in space group C222_1 with 22 atoms in the primitive cell, and ended within 0.03 Å of the higher symmetry of space group Cmcm.", "Learned potentials relaxed some other structures of this formula and put them higher, and DFT didn't calculate them, so one may still be lower.", "In its magnetic order, a distortion strains the crystal by up to 0.6% and shifts atoms by up to 0.04 Å, which is averaged out in the structure that is given.", "Without a U, the gap in r²SCAN of a compound with moments on an open d shell can be several times too narrow.", "By the formula's charges, its Ir has four 5d electrons, and in an octahedron spin–orbit coupling usually leaves such an ion with no moment (J = 0). So the real crystal may well have no moments on Ir, and no order of them. In our tests K₂OsBr₆ and Ba₂YIrO₆ kept their moments even with the coupling, though both are really non-magnetic (Warzanowski et al., doi:10.1103/PhysRevB.108.125120, 2023; and Hammerath et al., arXiv:1707.06027, 2017)."]}, "run_times": {"this_property": ["r²SCAN single point with electric field gradients (44 atoms, 75 k-points, spin-polarised): 49 s on 16 vCPUs (Intel Xeon).", "r²SCAN single point (44 atoms, 75 k-points, spin-polarised): 52 s on 16 vCPUs (AMD EPYC).", "Together these used 27 vCPU-minutes."]}}